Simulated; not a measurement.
{"formula": "AuInSnS3", "space_group": "Cmcm", "property": "band gap", "method": {"name": "HSE06, without phonons or spin–orbit coupling, but for the values that name the coupling", "program": "dft", "known_error": "In our tests on 150 semiconductors to which it gave 1 to 4 eV, HSE06 missed the measured gap by 0.3 eV on average, and was up to about 1 eV too narrow in ionic ones."}, "notes": ["HSE06's band edges were sought on its k-mesh, at points where the ground state's bands lie at or near their edges, and where its own levels pointed to a narrower gap. So a place that symmetry doesn't fix is usually taken from those bands, and is only rough.", "The change that spin–orbit coupling makes to the gap is from HSE06 made self-consistent with it.", "In our tests on 16 gaps under 4 eV, HSE06 with the coupling was 0.2 eV narrower than measured on average, and it can be 1 eV narrower in an ionic crystal.", "Coordinates of k are in the reciprocal axes of the conventional cell."], "structure": {"cell": {"a": 3.842, "b": 14.207, "c": 10.196}, "sites": [["Au", "4c", 0, 0.3435, 0.25], ["In", "4a", 0, 0, 0], ["Sn", "4c", 0, 0.6844, 0.25], ["S", "4c", 0, 0.0548, 0.25], ["S", "8f", 0, 0.3747, 0.0248]], "relaxed_in": "r²SCAN", "starting_structure": "a calculated one from the Open Quantum Materials Database"}, "values": {"band_gap_eV": 1.32, "gap_type": "indirect", "valence_top_at": "near k = (0, 0, 0.33)", "conduction_bottom_at": "Γ", "least_direct_gap_eV": 1.41, "least_direct_gap_at": "Γ", "band_gap_with_spin_orbit_eV": 1.27, "least_direct_gap_with_spin_orbit_eV": 1.37}, "ground_state": {"method": "r²SCAN", "program": "dft", "energy_above_hull_meV_per_atom": 23, "band_gap_eV": 0.96, "band_gap_with_spin_orbit_eV": 0.91, "magnetic_order": "none"}, "notes_on_the_results": {"notes": ["At their nearest, the two edges' k-points lie 0.21 Å⁻¹ apart."]}, "run_times": {"this_property": ["HSE06 single point with band energies, 2 runs (12 atoms): 15 s (20 k-points, bands at 2 k-points) and 57 s (81 k-points, bands at 5 k-points) on 16 vCPUs (AMD EPYC).", "HSE06+SOC single point with band energies (12 atoms, 20 k-points, bands at 2 k-points): 2.4 min on 16 vCPUs (AMD EPYC).", "Together these used 57 vCPU-minutes."]}}